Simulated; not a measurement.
{"formula": "Al2(CN2)3", "space_group": "R-3c", "property": "point defect", "of": {"defect": "N vacancy"}, "method": {"name": "r²SCAN supercell at one k-point, searched from several starting structures in PBEsol, corrected for its size, and set against HSE06's band edges", "program": "VASP 6.6.1, with our DFT code for the band edges and the permittivity, and pydefect 0.10.1 for the correction", "known_error": "Seven anion vacancies' levels were 0.6 eV from measured ones on average; formation energies were 0.5 eV off for Schottky and Frenkel pairs, nearly all in halides, and a like calculation of neutral oxygen vacancies was 0.8 eV off."}, "notes": ["Charges from +3 to +1 were calculated, in a supercell of 88 atoms whose images lie 10.9 Å apart. There, at one mean-value k-point, away from Γ, VASP relaxed four defect structures with PBEsol, and then, with r²SCAN, the best at each charge that the defect held. A relaxation stops, often at its first step in the second functional, once it is predicted to gain under 4 meV more in the first or 8 meV in the second, and that gain is counted. One that runs out of steps may have up to 50 meV left. The size correction (after Kumagai and Oba) uses a static permittivity of 5.9 to 14.1 by axis.", "The remaining notes are on the crystal's structure and ground state.", "The gap in r²SCAN is typically 20 to 30% too narrow, by our tests."], "caution": "Some of these results are doubtful; see the notes after them.", "values": {"host_band_gap_eV": 4.17, "stable_charges": [1, 0], "further_charges_may_be_stable": true, "transition_levels": [{"charges": "+1/0", "above_valence_band_eV": 3.19, "below_conduction_band_eV": 0.99, "kind": "electron localised at the defect"}], "formation_energy_with_fermi_level_at_valence_band_top_eV": {"+1": -0.11, "0": 3.08}, "formation_energy_with_fermi_level_in_mid_gap_eV": 1.98, "growth_for_these_energies": {"chemical_potentials_from_elements_at_0_K_eV": {"N": 0.0}, "in_equilibrium_with": ["the phases into which the crystal would decompose, in its place"]}, "unpaired_electrons": {"+1": 0, "0": 1}, "capture_of_a_carrier": {"charge_before": 0, "captures": "hole", "zero_phonon_line_eV": 3.19, "relaxation_energy_eV": 1.38, "mean_phonon_energy_meV": 115, "huang_rhys_factor": null, "classical_barrier_to_nonradiative_capture_eV": 0.59, "emission_peak_if_radiative_eV": 1.8, "emission_width_at_300_K_eV": 0.95}}, "structure": {"cell": {"a": 5.429, "c": 27.472}, "sites": [["Al", "12c", 0, 0, 0.1652], ["C", "18e", 0.3137, 0, 0.25], ["N", "36f", 0.001, 0.3874, 0.54]], "relaxed_in": "r²SCAN", "starting_structure": "a calculated one from the Alexandria database"}, "ground_state": {"method": "r²SCAN", "program": "our DFT code", "energy_above_hull_meV_per_atom": 70, "magnetic_order": "none"}, "notes_on_the_results": {"notes": ["Aligned by the mean electrostatic potential, HSE06's valence-band top lies 0.54 eV below r²SCAN's, and its conduction-band bottom 0.23 eV above r²SCAN's, whose gap is 3.41 eV with the supercell's settings. Unless it is said below, a deep level stays put while those edges move, so its depth changes by that edge's shift.", "At the level (+1/0) the electron is localised in an antibonding orbital around one N (one with 1 Al and 1 C neighbours). Its energy is taken from the orbital that it fills, in the distorted cell with that orbital empty, since r²SCAN would spread it out, and moves with the conduction-band bottom from r²SCAN to HSE06. It isn't known whether the defect can turn negative, since no starting structure put a second electron into the first one's distortion.", "At a charge of +1, its nearest C (at first 1.22 Å away) moves about 0.4 Å inwards. At a charge of 0 the defect has the localised electron. 36% of its orbital is on one N, with 27% on one C and 13% in all on two Al nearby. The N's bond to C, of 1.18 Å, lengthens by 0.06 Å, and its bond to Al, of 2.14 Å, shortens by 0.03 Å.", "By these energies the crystal can't form from N₂ at 1000 K and 1 bar (−1.03 eV for N), so, of the growths that its competing phases allow, the one that needs the least of that gas is taken, whether or not it is the best. These energies put the crystal 64 meV per atom above its competing phases of other formulas, so it is taken as level with them, which narrows the chemical potentials' range or fixes them.", "At a charge of 0 the defect can capture a hole from the valence-band top, which frees 3.19 eV. The atoms then move, by 3.0 amu^½ Å in mass-weighted distance, and give 1.38 eV to phonons, so the emission peaks at 1.80 eV. Of that relaxation, 0.34 eV is the correction for the cell's size, mostly for the ions' polarisation beyond it. The motion and its forces are only those within the cell. By the forces that set off that motion, the phonons' mean energy is 115 meV, and so the Huang–Rhys factor is 12. That makes the band 0.94 eV wide at half its height in the cold, and 0.95 eV at 300 K. The two states' parabolas cross 0.59 eV up, which is the classical barrier to capture without light. Any error in HSE06's gap passes into these energies. Stiff modes rule the phonons' mean energy, and far softer ones the atoms' motion, so that Huang–Rhys factor can't be trusted. The hole is taken from its band's edge, though by this method it first traps itself in this crystal, by perhaps 0.24 eV, which would lower the zero-phonon line by as much. In our tests in GaN, this method's emission peaks were 0.15 to 0.9 eV too low.", "No run was made at a negative charge, since the search stops where PBEsol shows no level of the defect's own for more electrons, so such a state isn't ruled out.", "By this method an electron also traps itself in the perfect crystal, by perhaps 0.15 eV, so no more than the rest of its depth binds it to the defect.", "With the Fermi level less than 0.11 eV above the valence-band top its energy is below zero, so it would form until it had pushed the Fermi level back. No growth is in equilibrium with so unstable a crystal. Its own atoms' chemical potentials are on average 0.06 eV higher than those that are used, and one element's may be many times that, which would shift the formation energies, but not the levels.", "HSE06 often makes so wide a gap too narrow, by a few tenths of an eV or, in the widest, by over 2 eV, so levels may lie further from one edge or both than is given, and one just inside the true gap may be missed. The edges' error also passes into the formation energies of charged states, and of those with a shallow or localised carrier."]}, "run_times": {"this_property": ["Our DFT code, r²SCAN single point (22 atoms, 49 k-points): 4 s on 4 vCPUs (AMD EPYC 9R45).", "Our DFT code, HSE06 single point with band energies (22 atoms, 25 k-points, bands at 2 k-points): 28 s on 16 vCPUs (AMD EPYC).", "Our DFT code, r²SCAN single point with band energies (22 atoms, 108 k-points, bands at 4 k-points): 8 s on 4 vCPUs (AMD EPYC).", "Our DFT code, r²SCAN DFPT Γ-point phonons, permittivity and Born charges with their ground state (22 atoms, 49 k-points, further k-points of its own for the field's response): 25 s on 16 vCPUs (AMD EPYC).", "pydefect, finite-size charge corrections, 10 runs: 2 to 3 s each on 4 vCPUs, summing to 24 s.", "Its runs, timed or not, include those on the perfect crystal, and any on an element, but not those behind its hull of competing phases."]}}